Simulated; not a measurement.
{"formula": "Rb3HTe", "space_group": "Pm-3m", "property": "band gap under pressure", "method": {"name": "r²SCAN+rVV10, from cells of slightly less and more volume with the shape and atoms relaxed, at 0 K", "program": "dft", "known_error": "In our tests of r²SCAN on nine mostly stiff crystals without moments, the gap's dE/d ln V was on average 1.0 eV from the measured one and its dE/dP 7 meV per GPa, though a soft crystal's error per GPa can be many times that."}, "notes": ["The slopes leave out spin–orbit coupling, which can change them.", "The remaining notes are on the crystal's structure and ground state.", "The gap in r²SCAN+rVV10 is typically 20 to 30% too narrow, by our tests.", "With spin–orbit coupling a gap in r²SCAN+rVV10 is usually too narrow, so it needn't be nearer the real one than the gap without."], "caution": "Some of these results are doubtful; see the notes after them.", "structure": {"cell": {"a": 5.544}, "sites": [["Rb", "3c", 0, 0.5, 0.5], ["H", "1b", 0.5, 0.5, 0.5], ["Te", "1a", 0, 0, 0]], "relaxed_in": "r²SCAN+rVV10", "starting_structure": "a calculated one from the Alexandria database"}, "values": {"gap_slope_with_pressure_meV_per_GPa": 59.9, "gap_slope_with_log_volume_eV": -0.96, "least_direct_gap_slope_with_log_volume_eV": -3.38, "hydrostatic_bulk_modulus_GPa": 16.0}, "ground_state": {"method": "r²SCAN+rVV10", "program": "dft", "energy_above_hull_meV_per_atom": 0, "band_gap_eV": 3.2, "band_gap_with_spin_orbit_eV": 2.98, "magnetic_order": "none"}, "notes_on_the_results": {"notes": ["With 2% less and more volume (steps of 0.02 in ln V), and the shape and atoms relaxed, the pressure changes by +0.33 and −0.31 GPa, which is a bulk modulus of 16.0 GPa.", "The r²SCAN+rVV10 gap changes by +19 meV when squeezed and by −20 meV when stretched, so dE/d ln V is −0.96 eV and dE/dP is 59.9 meV per GPa.", "The least direct gap changes by +69 meV when squeezed and by −67 meV when stretched, so its dE/d ln V is −3.38 eV and its dE/dP is 211.7 meV per GPa.", "A slope of under 1 eV in the volume is within the method's error, so even its sign is unsure."]}, "run_times": {"this_property": ["r²SCAN+rVV10 relaxation in a fixed cell, 3 runs (5 atoms, 256 k-points, 1 step): 6 to 7 s each on 4 vCPUs (Intel Xeon), summing to 20 s.", "r²SCAN+rVV10 single point with band energies, 3 runs (5 atoms, 54 k-points, bands at 18 k-points): 6 s each on 4 vCPUs (Intel Xeon), summing to 18 s.", "Together these used 2.5 vCPU-minutes."]}}